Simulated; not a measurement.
{"formula": "Er2CdS4", "space_group": "Fd-3m", "property": "the band gap in LAK, TASK, mTASK or HLE17, semilocal stand-ins for a hybrid", "method": {"name": "a meta-GGA made for gaps, starting from the crystal as relaxed in r²SCAN", "program": "VASP 6.6.1", "settings": {"functional": "LAK"}, "run_in": "LAK", "in_general": "Each meta-GGA is self-consistent on the ground state's structure and magnetic order, without spin–orbit coupling. In our tests against measured gaps, mean errors for s–p semiconductors and wide-gap insulators were: TASK +0.1 and −0.5 eV, mTASK +0.4 and +0.5, LAK −0.2 and −2.4, HLE17 −0.3 and −1.7, and r²SCAN −0.6 and −2.5. All were low for oxides with empty d shells, and TASK averaged −0.7 in oxides and fluorides. VASP gives the levels, and our own scripts find the band edges. Any check in GPAW calls Libxc through a wrapper of our own for LAK and HLE17, and makes some of its PAW files afresh.", "caveats": ["Our PAW files hold the 4f electrons of Er in the core, as those of a trivalent ion, so its 4f moments and levels are left out unless a method treats that shell by name."]}, "values": {"band_gap_in_LAK_in_eV": 1.95, "excess_of_the_least_direct_gap_over_the_band_gap_in_LAK_in_eV": 0}, "structure": {"origin_choice": 2, "cell": {"a": 11.155}, "sites": [["Er", "16c", 0, 0, 0], ["Cd", "8b", 0.375, 0.375, 0.375], ["S", "32e", 0.2425, 0.2425, 0.2425]], "relaxed_in": "r²SCAN", "starting_structure": "a measured one from the Crystallography Open Database"}, "notes_on_the_results": {"notes": ["Band gap in LAK, by VASP, on the structure that r²SCAN gave: 1.95 eV, direct, at Γ.", "Band gap in r²SCAN itself, by our DFT code in the ground state: 1.58 eV, direct, at Γ."]}, "run_times": {"this_calculation": ["VASP, LAK ground state and band-edge search (14 atoms, 3×3×3 k-mesh): 5.3 min on 16 vCPUs (Intel Xeon)."]}}